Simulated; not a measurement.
{"formula": "K2LiMnBr5", "space_group": "Cmc2_1", "property": "refractive index and optical absorption", "method": {"name": "r²SCAN+U+rVV10 by independent particles, moved to HSE06's gap, without excitons, local fields, phonons or spin–orbit coupling", "program": "dft", "known_error": "We have no test on magnets, and in our tests on 54 other crystals with direct gaps over 1.2 eV, it missed the refractive index measured below the gap by 3% on average."}, "notes": ["In a magnet one shift for all transitions is crude, and those within an ion's own shell, which colour many such crystals, are missing.", "The onsets share the error of HSE06's gap. We have no test on such salts of divalent manganese, and in our tests on ten ionic halides without moments, to which it gave 4 to 6 eV, HSE06 was 1.1 to 2.6 eV narrower than the measured band gap.", "The remaining notes are on the crystal's structure and ground state.", "In our tests on five chlorides and bromides, the gap in r²SCAN with a U was up to 1.5 eV too narrow.", "r²SCAN+U+rVV10 can choose the wrong magnetic order, or give one to a crystal that really has none."], "structure": {"cell": {"a": 4.201, "b": 18.887, "c": 13.205}, "sites": [["K", "4a", 0, 0.124, 0], ["K", "4a", 0, 0.1347, 0.3696], ["Li", "4a", 0, 0.2269, 0.6471], ["Mn", "4a", 0, 0.4347, 0.2423], ["Br", "4a", 0, 0.0408, 0.6395], ["Br", "4a", 0, 0.297, 0.0337], ["Br", "4a", 0, 0.3111, 0.3131], ["Br", "4a", 0, 0.3564, 0.6821], ["Br", "4a", 0, 0.4998, 0.9067]], "relaxed_in": "r²SCAN+U+rVV10 (U = 1.7 eV on Mn)", "starting_structure": "a calculated one from the Alexandria database"}, "values": {"refractive_index_at_long_wavelengths": 1.74, "electronic_permittivity": 3.04, "refractive_index_at_589_nm": 1.77, "refractive_index_at_589_nm_by_polarisation": {"along a": 1.77, "along b": 1.77, "along c": 1.78}, "birefringence_at_long_wavelengths": 0.012, "birefringence_at_589_nm": 0.013, "abbe_number": 34, "onset_of_direct_absorption_at_1_per_μm_eV": 5.04, "onset_above_band_gap_eV": 0.07, "onset_of_direct_absorption_at_10_per_μm_eV": 5.51, "direct_absorption_at_589_nm_per_μm": 0, "efficiency_of_an_ideal_solar_cell_0.5_μm_thick_by_direct_absorption_percent": 0.0}, "ground_state": {"method": "r²SCAN+U+rVV10", "program": "dft", "energy_above_hull_meV_per_atom": 36, "magnetic_order": "antiferromagnetic"}, "notes_on_the_results": {"notes": ["Every transition is moved up by 0.76 eV, which makes the least direct gap 4.97 eV, as in HSE06. That is also its band gap.", "The transition across r²SCAN+U+rVV10's least direct gap is weak: its Kane energy 2|p|²/m is 0.20 eV, as a mean over polarisations (0.60 along a, 0.00 along b and 0.00 along c). The first transition at that point whose mean Kane energy is 1 eV or more lies 0.08 eV higher.", "The polarisations' onsets lie close together: their spread, from where one reaches 1 per μm to where all do, is 0.06 eV.", "Up to 12 eV, the mean ε₂, smoothed by 0.1 eV, has peaks of 1.7 at 6.5 eV and 4.7 at 8.7 eV."]}, "run_times": {"this_property": ["HSE06 single point with band energies (36 atoms, 6 k-points, bands at 6 k-points, spin-polarised): 66 s on 32 vCPUs (Intel Xeon).", "r²SCAN+U+rVV10 single point with independent-particle optics (36 atoms, 40 k-points, 346 bands, k·p interpolation between the k-points, spin-polarised): 9.3 min on 16 vCPUs (Intel Xeon).", "r²SCAN+U+rVV10 single point with independent-particle optics (36 atoms, 40 k-points, 1 k-point for the optics, 109 empty bands, spin-polarised): 2.2 min on 16 vCPUs (Intel Xeon).", "Together these used 3.6 vCPU-hours."]}}